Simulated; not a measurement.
{"what": "Modifying a surface, as before an etch: added HCl, on a rearranged form of amorphous SiO₂ with OH", "coverage": "6 HCl molecules in the cell, which is 4.1 per nm²", "series": "The coverage changes, through 1, 2, 4, 6 and 8 in the cell.", "method": "Plane-wave PAW DFT in our DFT code, with a smooth cutoff centred on 570 eV, a Γ-centred 2×2 mesh, a dipole correction, and Gaussian smearing of 0.02 eV, extrapolated to zero. Slabs and gases were relaxed in r²SCAN+rVV10. RPBE, rev-vdW-DF2 and HSE06 are single points on the r²SCAN+rVV10 structures and lattice, and of those only rev-vdW-DF2 has dispersion. The cell keeps the untreated lattice, so a modified layer can be strained. Energies have no zero-point, thermal or spin–orbit terms, and none is a barrier. Each slab's energy had a search for lower electronic states, spin-polarised ones included (a lighter one in HSE06). Each gas is the lowest of a few shapes, in each functional's own lowest spin, which needn't be the measured ground state.", "starting_surface": "H₁₂O₆₀Si₂₉, over 145.1 Å². The slab was cut from a glass that the learned potential PET-MAD-S 1.6 quenched from the melt, and that r²SCAN+rVV10 relaxed to zero stress. Its lower part is held, and the cut bonds there are capped with H or OH. That potential chose which silanols to condense, and annealed the top, and r²SCAN+rVV10 then chose among several forms. This is one patch of 1.5 nm² of one glass, whose sites differ from each other and from other patches'. It has strained small rings, and hollows about 5 Å deep. All that, and any count in its name, describes the surface as it was first made. A further search with nothing added, on learned potentials and then in DFT, found a rearranged form, which is the start here. Its energy against the first, in eV a cell, is -1.62 in r²SCAN+rVV10, -2.00 in RPBE and -1.62 in rev-vdW-DF2. Back bonds broken: 3 Si–O. New ones: 2 Si–O. Atoms other than H, N, O, S and halogens that lie over 1.2 Å from the first places that they best match: 4 Si (up to 2.2 Å). Its top, from which heights count, lies 0.6 Å above the first form's. A real surface needn't have this form.", "search": "Basin hopping with short anneals, on the learned potentials PET-MAD-XS and PET-MAD-S (1.6), which have no spin, tried 9,464 structures, with the added atoms on the surface, in its bonds and beneath it. From the lowest, 200 more were tried on another learned potential. The lowest from a search that began on the surface as it was first made was a start and a candidate too. The lowest structures with other added elements were also tried here, first on a learned potential. The surface's own atoms could move, but none was added or lost. A structure didn't count if a molecule had come off (but for a hydride that hydrogen bonds hold), if two like added atoms had bonded, if one lay among the held atoms, or if it stood over 6 Å above the starting top. DFT calculated 21 of them and relaxed 18, with PET-MAD-S choosing the optimiser's steps. The lowest in this cell needn't be the real surface's form, nor one that it can reach.", "known_errors": "This surface's values haven't been checked against measurements. On elemental metals, r²SCAN+rVV10 overbound 14 measured adatoms by a mean 12% of their bonds (0.41 eV), and RPBE erred by 5%. Against nine measured enthalpies of reactions among main-group gases, the bare electronic energies were off by a mean 2% (0.16 eV) in r²SCAN+rVV10, 8% in RPBE, 5% in rev-vdW-DF2 and 2% in HSE06. Against four of tungsten's fluorides, which also lack spin–orbit coupling, r²SCAN+rVV10 overbound by a mean 7% (0.9 eV). Removal energies haven't been checked against measurements, and aren't etch rates. They can jump by several eV between coverages, with how well the hole heals. Of about 1,600 whose remaining atoms another calculation also reached, a fifth were over 10% lower with the rest in its lowest known form. RPBE's removal energies can be far below the others'. In one test each on Si, TiN and HfO₂, relaxing the slabs in RPBE at its own volume raised them by 1, 5 and 19% (up to 0.65 eV), which closed under a fifth of that difference. A second search, twice as hard and from another seed, ended over 0.05 eV a cell above or below the first in 3 of 78 plain overlayers, and in 33 of 76 rebuilt layers. Those 33 differed by a median 3% of the mean reaction energy (0.04 eV), and four by over 10%. On the same structures and one k-point, VASP differed from our DFT code by a mean 0.7% in both 173 reaction energies (0.01 eV) and 100 removal energies (0.03 eV). Lower structures can still have been missed. A rebuilt layer's shift of levels depends on the structure that its search ended in, which all the methods share. In 76 such layers a second search moved it by a mean 22% (0.24 eV) in r²SCAN+rVV10, and by up to 2 eV, with a change of sign. It moved 78 plain overlayers' shifts by a mean 4%, and seven of those by 0.05 to 0.5 eV.", "lowest_structure_in_r²SCAN+rVV10": "Back bonds broken in the cell: 3. Added atoms that lie beneath a neighbour, other than H on N, O or a halogen: 0. Atoms other than H, N, O, S and halogens that lie over 1.2 Å from the starting places that they best match: 2 Si (up to 2.3 Å). Still whole: 2 of the 6 HCl. New bonds to the starting surface's terminal groups aren't counted, though those can take part. Formed, and still on the surface: 1 H₃O⁺.", "reaction_energies_eV (negative is downhill)": [{"reaction": "HCl(g) → HCl(surface, split or whole)", "mean_from_the_starting_surface": {"r²SCAN+rVV10": -0.51, "RPBE": -0.17, "rev-vdW-DF2": -0.47, "HSE06": -0.35}, "methods_on_its_sign": "they agree", "mean_from_4_to_6_in_the_cell": {"r²SCAN+rVV10": -0.41, "RPBE": -0.16, "rev-vdW-DF2": -0.38, "HSE06": -0.29}}], "taking_off_an_atom": {"about": "The energy to take one atom of the surface into the gas, alone or with ligands from within 5 Å. PET-MAD-S ranked up to 12 unlike atoms that have enough within that reach, mostly with only their own and the nearest others, and DFT relaxed what the easiest of those left behind. That had no further search, so each value is an upper bound on its reaction's energy in this cell. A lone atom was taken from a modified site. Bonds and moves are net changes, since a like atom can drop into the hole. Only these products were tried.", "from_this_surface": [{"leaves_as": "H₂O(g)", "its_unpaired_electrons_in_r²SCAN+rVV10": 0, "energy_eV": {"r²SCAN+rVV10": 0.9, "RPBE": 0.52, "rev-vdW-DF2": 0.83, "HSE06": 0.77}, "methods_on_the_sign": "they agree", "bonds_cut": {"Si–O": 1, "Cl–H": 1}, "net_bonds_gained_by_the_rest": {"Si–Cl": 1, "O–H": 1}, "its_ligands": "It had 1 of its 2 ligands, and took 1 from other atoms.", "atoms_tried": 12, "largest_move_of_the_rest_Å": 2.5}]}, "the_modified_layer": {"about": "All in r²SCAN+rVV10, as means over each group. For the surface's own atoms, two numbers are the values before and after the modification. Bonds are judged by distance. A back bond joins two of the starting surface's atoms, other than H and terminal groups, and counts as broken once it's 25% longer or another atom has gone into it. ICOHP (more negative for a stronger covalent bond, and not a bond energy) and the bond order ICOBI come from our DFT code's own, still provisional projection, and compare only between bonds of the same elements. Bader's charges are left out where their basins are in doubt. Löwdin's depend on the projection, and show only trends.", "added_atoms": [{"atoms": "3 Cl, bonded to 1 Si", "height_over_those_Å": 1.18, "Bader_charge_e": -0.78, "Löwdin_charge_e": -0.22, "Cl–Si": {"length_Å": 2.024, "ICOHP_eV": -8.09, "ICOBI": 0.91}}, {"atoms": "2 Cl, bonded to 1 H", "height_over_those_Å": 0.82, "Bader_charge_e": -0.44, "Löwdin_charge_e": -0.22, "Cl–H": {"length_Å": 1.343, "ICOHP_eV": -7.1, "ICOBI": 0.77}}, {"atoms": "1 Cl, held by hydrogen bonds alone", "Bader_charge_e": -0.7, "Löwdin_charge_e": -0.51}, {"atoms": "4 H, bonded to 1 O", "height_over_those_Å": 0.5, "Bader_charge_e": 0.65, "Löwdin_charge_e": 0.41, "H–O": {"length_Å": 0.995, "range_Å": [0.97, 1.04], "ICOHP_eV": -8.7, "ICOBI": 0.69}}, {"atoms": "2 H, bonded to 1 Cl", "height_over_those_Å": -0.82, "Bader_charge_e": 0.41, "Löwdin_charge_e": 0.26, "H–Cl": {"length_Å": 1.343, "ICOHP_eV": -7.1, "ICOBI": 0.77}}], "lowest_and_highest_added_atom_over_the_starting_top_Å": [-2.95, 1.55], "mean_distance_to_the_nearest_like_added_atom_Å": {"H": 2.54, "Cl": 3.52}, "the_surface's_atoms": [{"atoms": "2 O, bonded to 1 H of the added atoms", "rise_Å": 0.21, "Bader_charge_e": [-1.68, -1.47], "change_of_Löwdin_charge_e": 0.06, "back_bonds_an_atom": {"before": 2.0, "kept": 1.0, "broken": 1.0}, "kept_back_bonds": {"to": "Si", "length_Å": [1.631, 1.628], "ICOHP_eV": [-8.8, -9.01], "ICOBI": [0.741, 0.784]}}, {"atoms": "1 O, bonded to 2 H of the added atoms", "rise_Å": -1.15, "Bader_charge_e": [-1.44, -1.25], "change_of_Löwdin_charge_e": 0.23}, {"atoms": "1 Si, bonded to 1 Cl of the added atoms", "rise_Å": -0.28, "Bader_charge_e": [3.35, 3.29], "change_of_Löwdin_charge_e": -0.15, "back_bonds_an_atom": {"before": 3.0, "kept": 1.0, "broken": 2.0}, "kept_back_bonds": {"to": "O", "length_Å": [1.655, 1.6], "ICOHP_eV": [-8.39, -9.06], "ICOBI": [0.702, 0.774]}}, {"atoms": "1 Si, bonded to 2 Cl of the added atoms", "rise_Å": 0.91, "Bader_charge_e": [3.34, 3.22], "change_of_Löwdin_charge_e": -0.33, "back_bonds_an_atom": {"before": 3.0, "kept": 2.0, "broken": 1.0}, "kept_back_bonds": {"to": "O", "length_Å": [1.623, 1.617], "ICOHP_eV": [-8.9, -8.53], "ICOBI": [0.757, 0.749]}}], "broken_back_bonds_in_the_cell": 3, "held_by_hydrogen_bonds_alone": {"H₃O⁺": 1, "HCl": 2, "Cl⁻": 1}}, "levels_eV": {"about": "The edges are the highest filled and lowest empty levels on the mesh, from the vacuum over the top face. The whole slab's are often states of its untreated back, so the upper half's take only levels with a third or more of their weight above about the starting slab's middle, and can jump by 1 eV or more as a level crosses that share. They are a thin slab's, which may be surface states, and aren't the bulk's ionisation energy or electron affinity.", "edges": {"r²SCAN+rVV10": {"before": {"whole_slab": [-8.07, -1.61], "upper_half": [-8.07, -1.61]}, "after": {"whole_slab": [-7.99, -2.11], "upper_half": [-7.99, -2.11]}}, "HSE06": {"before": {"whole_slab": [-9.01, -1.45], "upper_half": [-9.01, -1.45]}, "after": {"whole_slab": [-8.6, -1.9], "upper_half": [-8.6, -1.9]}}}, "rise_of_the_vacuum_level_over_the_held_atoms'_potential": {"r²SCAN+rVV10": 0.54, "RPBE": 0.56, "rev-vdW-DF2": 0.51, "HSE06": 0.54}}, "other_structures": {"others_that_r²SCAN+rVV10_relaxed_to_within_0.01_to_0.2_eV_a_cell": 6, "some_with_other_sites_or_bonds (which needn't be the next lowest)": [{"r²SCAN+rVV10_energy_above_this_one_eV_a_cell": 0.17, "added_atoms": "5 H bonded to 1 O; 3 Cl held by hydrogen bonds alone; 2 Cl bonded to 1 Si; 1 Cl bonded to 1 H; 1 H bonded to 1 Cl. Broken bonds of the surface's own: 0."}]}, "structure": {"about": "Relaxed in r²SCAN+rVV10, in Cartesian Å, and without its 44 deepest atoms.", "cell": [[12.048, 0.0, 0.0], [-0.184, 12.041, 0.0], [0.0, 0.0, 30.0]], "added": ["Cl 6.42 3.00 14.69", "H 6.06 4.16 14.15", "Cl 2.50 7.41 13.70", "Cl 8.45 10.91 13.62", "Cl 1.38 10.48 13.22", "Cl 5.61 5.72 12.95", "H 6.98 2.60 12.65", "H 8.59 11.70 12.53", "H 7.90 9.38 12.42", "Cl 11.79 1.23 11.93", "H 7.97 7.78 11.82", "H 3.61 5.09 10.19"], "others": ["Si 1.65 8.67 12.37", "H 7.42 5.87 12.04", "O 0.23 8.08 11.89", "H 5.01 7.44 11.87", "O 8.24 6.33 11.73", "H 4.95 4.27 11.72", "O 7.19 2.57 11.70", "O 7.62 8.75 11.70", "H 6.59 8.68 11.64", "O 5.17 8.33 11.47", "H 8.38 1.36 11.41", "O 8.94 0.55 11.27", "H 10.40 4.26 11.26", "O 2.59 8.82 11.06", "O 4.74 3.58 11.04", "O 4.47 10.69 10.74", "Si 5.96 2.62 10.62", "Si 10.41 0.64 10.56", "Si 4.09 9.13 10.56", "O 9.85 4.50 10.51", "O 10.21 7.21 10.51", "Si 9.17 5.96 10.44", "Si 11.74 7.67 10.41", "O 5.43 1.12 10.38", "O 10.55 11.20 10.02", "O 3.16 5.93 10.00", "O 0.54 6.40 9.88", "Si 4.60 11.89 9.66", "O 11.89 8.97 9.47", "O 10.43 1.76 9.41", "O 6.64 3.15 9.24", "O 3.33 0.25 9.12", "Si 1.84 5.90 9.07", "O 8.34 5.99 9.06", "O 4.21 8.80 8.98", "Si 11.48 10.43 8.93", "O 0.74 11.32 8.68", "O 1.63 4.39 8.52", "O 6.62 7.91 8.49", "O 5.54 11.35 8.44", "O 7.70 0.93 8.24", "Si 2.05 0.28 8.14", "O 8.08 10.42 8.12", "O 1.49 1.79 8.09", "Si 7.40 2.50 7.98", "Si 7.91 7.07 7.95", "Si 10.25 2.37 7.93", "Si 5.20 8.24 7.83", "O 1.95 6.94 7.83", "O 8.86 3.18 7.79", "Si 6.97 11.53 7.72", "O 9.16 8.06 7.72", "Si 1.05 3.25 7.55", "O 11.48 3.34 7.55", "O 10.65 10.22 7.55", "Si 9.19 9.60 7.24", "O 4.51 6.89 7.22"]}, "beyond_DFT": {"method": "The RPA is exact exchange and the random-phase approximation's correlation on PBEsol's orbitals, in our DFT code, as single points without spin on the r²SCAN+rVV10 structures, and rSE adds renormalised single excitations. The slabs have one shifted k-point, or 2×2 where that needed a large correction, and 10 Å or more of vacuum, and the response a cutoff of 200 eV, with our DFT code's own corrections for the mesh and that cutoff. A 2×2 mesh moved three such energies by at most 2%, and six with large corrections by 1 to 22% (about 0.02 eV at most). 400 eV moved three on Si(100) by about 1%. These values haven't been checked against measurements.", "k_mesh": "1×1", "reaction": "HCl(g) → HCl(surface, split or whole)", "mean_from_the_starting_surface_eV": {"RPA": -0.32, "RPA+rSE": -0.39}}, "run_times": ["r²SCAN+rVV10 relaxation of the starting surface in our DFT code, with other functionals' single points, 2 runs (101 atoms): 621 to 780 s each on 16 vCPUs (AMD EPYC).", "r²SCAN+rVV10 relaxations of a gas in our DFT code, with other functionals' single points, 2 runs (2 to 3 atoms): 291 to 800 s each on 8 vCPUs (AMD EPYC).", "relaxations with the treatment undone, on the learned potential PET-MAD-S (1.6): 28 s on 16 vCPUs (Intel Xeon 6975P-C).", "HSE06 single points in our DFT code, from r²SCAN+rVV10's states, 2 runs (101 to 110 atoms): 789 to 2,223 s each on 32 vCPUs (AMD EPYC 9755, Intel Xeon).", "basin hopping on the learned potentials PET-MAD-XS and PET-MAD-S (1.6), 2 runs (113 atoms): 3,659 to 6,403 s each on 16 vCPUs (AMD EPYC).", "random changes to structures, with no calculation: 8 s on 4 vCPUs (AMD EPYC).", "relaxations with a learned potential, and not DFT, 3 runs (113 atoms): 1 to 34 s each on one shared H100.", "r²SCAN+rVV10 relaxations of a coverage's candidates in our DFT code, with other functionals' single points (113 atoms): 6,218 s on 16 vCPUs (AMD EPYC 9755).", "r²SCAN+rVV10 relaxations of the surfaces that products leave behind, in our DFT code, with other functionals' single points (110 atoms): 2,046 s on 16 vCPUs (Intel Xeon).", "the RPA on PBEsol's orbitals, in our DFT code, 3 runs (2 to 113 atoms): 12 to 84 s each on one H100."]}